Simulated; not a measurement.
{"property": "capture of carriers at a defect's level", "host": "monoclinic HfO₂", "formula": "HfO2", "space_group": "P2_1/c", "defect": "Ba on a site of Hf next to an interstitial Cu", "symbol": "Ba_Hf–Cu_i", "level": "(+1/0)", "series": ["Capture at the levels of Ba_Hf–Cu_i in monoclinic HfO₂", "Capture at the (+1/0) level of Ba_Hf in monoclinic HfO₂, alone and with a neighbouring defect", "Capture at the (+1/0) level of Cu_i in monoclinic HfO₂, alone and with a neighbouring defect"], "method": "Every value is calculated by DFT, and not measured, in our plane-wave PAW DFT code. Each is under its method's name: the screened hybrid HSE06; DD-r²SCAN, which is r²SCAN with a share of 1/ε∞ = 0.22 of unscreened exact exchange; the middle-range hybrid HISS; or plain r²SCAN, whose gap is too narrow. The cell has 144 sites, on r²SCAN's lattice, with one mean-value k-point and smooth cutoffs centred on 510 eV (HSE06 and HISS) and 540 eV (DD-r²SCAN and r²SCAN). Each charge's start came from a search of many sites, shapes and spins in r²SCAN and HSE06, on an earlier build. HSE06 relaxed those starts. To find two states that a downhill path joins, one charge's structure is then given the other charge and relaxed. Each method relaxed both states at those spins, and followed each along the line through the minima, with closed shells kept unpolarised. Lower electronic states were searched for at both minima's structures, and not at the other points. The points take a looser SCF tolerance than the default, which moved a test's energy by under 0.2 meV. Where the carrier leaves its orbital on the defect, the difference of the two curves is extended as a straight line. Levels have Kumagai and Oba's correction (Phys. Rev. B 89, 195205), and count from that method's own band edges. The ions beyond the cell are added, as a second vibration that a point charge displaces, to the relaxation energies, Huang–Rhys factors, light, barriers and cross-sections. Cross-sections follow Alkauskas, Yan and Van de Walle (Phys. Rev. B 90, 075202), on each method's anharmonic curves. All take HSE06's electron–phonon coupling with the bands within 26 meV of the edge, uncorrected for the cell's charge, and a point charge's Sommerfeld factor at HSE06's harmonic mean mass. That analysis is by our own code. There is no spin–orbit coupling, dispersion term, vibrational entropy or narrowing of the gap by vibrations.", "lab_check": {"result": "This kind missed most of the marks that were set before it was compared with measurements. Only its levels passed. The figures are HSE06's, mostly for Si, Ge and GaN, and no gate oxide or silicon nitride was checked.", "levels": "Passed in HSE06 and DD-r²SCAN, and missed in the other two. 55 of 57 were found, and missed by 0.13 eV on average (10% of the gap), and by up to 0.67. DD-r²SCAN's missed by 0.13, HISS's by 0.18 and r²SCAN's by 0.28. Differences within a host missed by 0.14 eV, which is 90% of their mean size, though those over 0.2 eV had the right sign in 93% of pairs. The only three in oxides (Ga₂O₃ and ZnO) were all about 0.4 eV too shallow (34 to 71% of their depth). HSE06's gaps of GaN and AlN are 8% too narrow, and the other hybrids' 5 to 16% too wide. Oxides' gaps may be further off.", "relaxation_energies": "Missed. 20 were too large by 0.17 eV on average (53% of the measured mean), as an offset and not a factor, and the other hybrids' were larger still. In GaN about 0.07 eV of that comes from how the measured ones are defined. Changes within a host were good to 28%, and those over 0.1 eV had the right sign in 96% of pairs. Ten phonon energies were 37% too low, largely as they leave out the ions beyond the cell.", "light": "Missed. All 16 energies were too low, by 0.45 eV on average (17%; DD-r²SCAN's missed by 12% and HISS's by 11%) and by up to 1.3 in ZnO, though changes over 0.2 eV within a host all had the right sign. Ten widths in GaN were within 11% on average, but their order was unreliable.", "cross_sections": "Missed badly. 30 of 44 got a value. The 16 that release under three times their relaxation energy were off by a median factor of 10, and by up to 10⁵. The other 14 were off by a median factor of about 6,000, and by up to 10¹⁰ or more, nearly all too low, as were all 7 at attractive centres.", "barriers": "Missed. The cross-sections' own had a value for only 11, which missed by 0.02 eV on average, or as much as their size. Of the 16 classical barriers on the curves, 8 were under 0.1 eV, and the rest were 0.12 to 2.3 eV. So a high barrier or a small cross-section here doesn't show that the real capture is slow."}, "known_error": "A random sample, of 69 levels of 25 defects, was repeated in HSE06 in a cell about twice as large, at one k-point. In gaps over 2 eV the levels moved by 0.3% of the gap on average, the relaxation energies by 1.5% of their mean and the barriers by 5% of theirs. In narrower gaps those were 1.3%, 7% and 27%, the last mostly in a few cases. Cross-sections typically moved under twofold, but at worst by over 10⁵ (in Ge). By the later, fuller set of those repeats, about one in nine distances between the minima, and one in seven Huang–Rhys factors, moved by 10% or more. Searching 26 crossings in all coordinates changed their barriers by about 20% of their mean, and lowered 5 by over 0.1 eV. In a small cell, VASP's HSE06 repeated 172 sums of the two relaxation energies to 0.3% of their mean in the wider gaps, and to 0.5% in the narrower. In one more it ended in another electronic state, and was 55% higher. A barrier that rests on an extended curve is rough. Searching 61 defects again, with three times the random moves, found a lower state at 7 of their 183 stable charges (4%).", "definitions": "Q is the mass-weighted distance along the straight line from the higher charge's minimum (x = 0) to the lower's (x = 1). A charge's relaxation energy is its energy at the other's structure above its own minimum. Its phonon energy is from the cell's curvature along Q about that minimum, and its Huang–Rhys factor counts the phonons in its relaxation. A barrier on the curves is the least classical energy at which the two states meet, with the carrier at its band's edge. Tunnelling or a crossing off the line can make a real activation energy far lower, and a repulsive centre's field adds to it. Marcus's is (released − λ)²/4λ, for the mean relaxation energy λ, where the two are within twofold. A capture is inverted if it releases more than the final charge's relaxation energy. Light's energies are vertical ones, between the level and that band's edge. They're given where they lie in the gap and both charges keep the carrier on the defect, and don't show that it glows. A width is at half height, for a Gaussian. It takes one vibration along the line for all those in the cell, and so is narrower than they would give wherever soft and stiff ones both take part. A cross-section is for direct capture by many phonons alone, into one final structure, and is the coefficient over √(3kT/m), with the density-of-states mass. It leaves out capture through excited or hydrogen-like states, other vibrations, Auger capture and light, so a real one can be far larger. The carrier is taken to be in its band, though many oxides trap holes by themselves. A host's atom between the sites, with an empty site beside it, has sometimes just swung aside by about 1 Å, with its bonds whole. A small v is a vacancy.", "notes_with_values_in_HSE06_unless_they_name_another_method": ["In this host HSE06 traps a hole with no defect, about 0.11 eV from its band's edge. So a defect binds one only by as much as its level is deeper than that.", "Some of these results are doubtful; see the notes after them."], "band_gap_eV": {"HSE06": 5.72, "DD-r²SCAN": 6.58, "HISS": 6.58, "r²SCAN": 4.59}, "level_above_valence_band_eV": {"HSE06": 1.15, "DD-r²SCAN": 1.62, "HISS": 1.6, "r²SCAN": 0.51}, "distance_between_the_minima_u½Å": {"HSE06": 4.91, "DD-r²SCAN": 5.12, "HISS": 4.95, "r²SCAN": 4.84}, "longest_move_of_an_atom_Å": {"HSE06": 0.29, "DD-r²SCAN": 0.31, "HISS": 0.31, "r²SCAN": 0.27}, "part_of_each_relaxation_energy_from_ions_beyond_the_cell_eV": 0.28, "states": [{"charge": 1, "net_spin_μB": 2, "structure_in_HSE06": "One Ba lies 0.40 Å from a 7-fold site of Hf, with 8 O at 2.36 to 3.26 Å. One Cu lies between the sites, with 4 O at 1.90 to 1.93 Å and 2 Hf at 2.55 to 2.56 Å. Those two atoms are 3.14 Å apart.", "relaxation_energy_eV": {"HSE06": 1.18, "DD-r²SCAN": 1.3, "HISS": 1.39, "r²SCAN": 0.76}, "phonon_energy_meV": {"HSE06": 20, "DD-r²SCAN": 20, "HISS": 22, "r²SCAN": 17}, "Huang_Rhys_factor": {"HSE06": 48.0, "DD-r²SCAN": 54.0, "HISS": 55.0, "r²SCAN": 31.0}}, {"charge": 0, "net_spin_μB": 1, "structure_in_HSE06": "One Ba lies on a 7-fold site of Hf, with 7 O at 2.33 to 2.62 Å. One Cu lies between the sites, with 4 O at 1.90 to 1.93 Å and 2 Hf at 2.55 to 2.56 Å. Those two atoms are 3.13 Å apart.", "relaxation_energy_eV": {"HSE06": 1.63, "DD-r²SCAN": 1.71, "HISS": 1.79, "r²SCAN": 1.42}, "phonon_energy_meV": {"HSE06": 22, "DD-r²SCAN": 21, "HISS": 22, "r²SCAN": 21}, "Huang_Rhys_factor": {"HSE06": 66.0, "DD-r²SCAN": 70.0, "HISS": 71.0, "r²SCAN": 59.0}}], "electron_capture": {"reaction": "Ba_Hf–Cu_i(+1) + e⁻ → Ba_Hf–Cu_i(0)", "centre": "attractive", "energy_released_eV": {"HSE06": 4.57, "DD-r²SCAN": 4.96, "HISS": 4.97, "r²SCAN": 4.08}, "barrier_rests_on_an_extended_curve_in": "HSE06, DD-r²SCAN, HISS and r²SCAN", "Marcus's_barrier_eV": {"HSE06": 1.78, "DD-r²SCAN": 1.99, "HISS": 1.8, "r²SCAN": 2.04}, "emitted_light_eV": {"HSE06": 2.94, "DD-r²SCAN": 3.25, "HISS": 3.18, "r²SCAN": 2.65}, "its_width_at_0_K_eV": {"HSE06": 0.56, "DD-r²SCAN": 0.56, "HISS": 0.59, "r²SCAN": 0.52}, "absorbed_light_that_frees_the_carrier_eV": {"DD-r²SCAN": 6.26, "HISS": 6.36}, "doubts_on_the_cross_section": "An attractive centre often captures much faster through its hydrogen-like states.", "direct_multiphonon_cross_section_at_300_K_cm²": {"HSE06": "under 1e-24", "DD-r²SCAN": "under 1e-24", "HISS": "under 1e-24", "r²SCAN": "under 1e-24"}, "in_HSE06": {"coupling_eV_per_u½Å": 0.013, "coupling_taken_at": "Ba_Hf–Cu_i(0)", "Sommerfeld_factor_at_300_K": 10.0}}, "hole_capture": {"reaction": "Ba_Hf–Cu_i(0) + h⁺ → Ba_Hf–Cu_i(+1)", "centre": "neutral", "energy_released_eV": {"HSE06": 1.15, "DD-r²SCAN": 1.62, "HISS": 1.6, "r²SCAN": 0.51}, "barrier_rests_on_an_extended_curve_in": "DD-r²SCAN and HISS", "barrier_on_the_curves_eV": {"HSE06": 0.0, "DD-r²SCAN": 0.03, "HISS": 0.01, "r²SCAN": 0.04}, "Marcus's_barrier_eV": {"HSE06": 0.01, "DD-r²SCAN": 0.0, "HISS": 0.0, "r²SCAN": 0.08}, "emitted_light_eV": {"DD-r²SCAN": 0.32, "HISS": 0.22}, "absorbed_light_that_frees_the_carrier_eV": {"HSE06": 2.78, "DD-r²SCAN": 3.33, "HISS": 3.39, "r²SCAN": 1.93}, "direct_multiphonon_cross_section_at_300_K_cm²": {"HSE06": 3.4e-15, "DD-r²SCAN": 1.4e-15, "HISS": 2.2e-15, "r²SCAN": 1.4e-15}, "its_range_among_the_hybrids_in_decades": 0.4, "in_HSE06": {"coupling_eV_per_u½Å": 0.0056, "coupling_taken_at": "Ba_Hf–Cu_i(+1)", "Sommerfeld_factor_at_300_K": 1.0, "coefficient_at_300_K_cm³_per_s": 2.2e-08, "cross_section_cm²": {"150 K": 5.5e-15, "450 K": 2.4e-15}, "its_activation_energy_near_300_K_eV": -0.02}}, "agreement_between_methods": {"the_level_lies": {"in the gap's lower half": "HSE06, DD-r²SCAN, HISS and r²SCAN"}, "the_lower_barrier_on_the_curves_is": {"the hole's": "HSE06, DD-r²SCAN, HISS and r²SCAN"}, "the_electron's_capture_is": {"inverted": "HSE06, DD-r²SCAN, HISS and r²SCAN"}, "the_hole's_capture_is": {"not inverted": "HSE06 and r²SCAN", "inverted": "DD-r²SCAN and HISS"}, "range_of_λ_among_the_hybrids_as_percent_of_its_mean": 12}, "atoms_in_HSE06": {"orbital_that_takes_the_carrier": "By Löwdin's projections at x = 0.5 and one k-point, which can make like atoms differ, it has 41% on O6 (mostly p) and 37% on O14 (mostly p), and 7% on the half of the atoms that is furthest from the defect.", "bonds_and_near_distances_that_change_most_Å_from_+1_to_0": ["O6–O14 2.05 → 2.36", "O14–Hf3 2.708 → 2.445", "O12–Ba1 3.261 → 3.515", "Hf4–O6 2.921 → 3.129", "O13–Ba1 3.446 → 3.617", "Hf3–O15 2.070 → 2.199", "O11–Ba1 2.729 → 2.616"], "columns": "atom | place at x = 0, in Å from the defect's middle | move to x = 1, in Å | moments at x = 0 and 1, in μB | Bader charges likewise", "nearest_atoms": ["Ba1 | -0.50 1.36 -0.61 | -0.19 -0.09 0.03 | 0.04 0.00 | 1.58 1.54", "Cu1 | 0.50 -1.36 0.61 | -0.01 -0.01 0.00 | 0.64 0.64 | 1.09 1.09", "O1 | 0.56 -0.74 -1.18 | -0.01 0.00 0.00 | 0.08 0.08 | -1.30 -1.30", "O2 | 0.12 0.24 1.58 | -0.01 -0.02 0.00 | 0.08 0.09 | -1.31 -1.31", "O3 | 0.50 -2.19 2.35 | 0.00 -0.01 0.00 | 0.08 0.09 | -1.33 -1.33", "O4 | 1.01 -3.03 -0.20 | 0.01 -0.01 -0.01 | 0.09 0.09 | -1.32 -1.32", "O5 | -1.62 2.75 -2.15 | 0.00 0.01 -0.02 | 0.00 0.00 | -1.38 -1.38", "O6 | 1.71 2.17 -0.07 | -0.27 -0.07 -0.09 | 0.43 0.00 | -1.09 -1.34", "O7 | -2.02 2.80 0.77 | -0.04 0.02 0.03 | 0.00 0.00 | -1.39 -1.38", "Hf1 | -1.41 -1.05 2.27 | 0.00 0.00 0.01 | 0.00 0.00 | 2.71 2.70", "Hf2 | 2.40 -1.59 -1.08 | 0.00 0.02 -0.01 | 0.00 0.00 | 2.71 2.71", "O8 | -1.91 -0.07 -2.24 | -0.05 -0.04 -0.04 | 0.01 0.00 | -1.40 -1.40", "O9 | -1.79 -2.56 0.73 | 0.01 -0.01 0.00 | 0.00 0.00 | -1.41 -1.41", "O10 | 2.85 -0.16 0.50 | 0.02 0.04 -0.01 | 0.00 0.00 | -1.40 -1.41", "O11 | -2.43 -0.11 0.65 | -0.07 -0.04 0.03 | 0.00 0.00 | -1.39 -1.39", "O12 | 1.33 2.95 -2.78 | 0.06 0.05 -0.03 | 0.00 0.00 | -1.38 -1.37", "O13 | 0.36 4.64 -1.18 | 0.04 0.02 0.00 | 0.00 0.00 | -1.37 -1.38", "Hf3 | 2.20 3.84 -1.07 | 0.01 -0.14 0.14 | 0.00 0.00 | 2.76 2.75", "O14 | 3.49 2.49 0.88 | 0.04 0.12 -0.08 | 0.46 0.00 | -1.09 -1.39", "Hf4 | 4.37 1.05 -0.50 | 0.01 0.05 0.03 | 0.00 0.00 | 2.78 2.78", "O15 | 3.27 5.25 -2.15 | -0.01 -0.02 0.03 | 0.00 0.00 | -1.41 -1.41"]}, "curves_in_HSE06": {"columns": "x | Q in u½Å | the cell's energy in eV above its own minimum, of Ba_Hf–Cu_i(+1) | of Ba_Hf–Cu_i(0). Brackets mark a point that the curve leaves out, as one charge's electrons are changing their state there or before it, and a dash one that wasn't obtained.", "points": ["-1.36 | -6.70 | 2.614 | –", "-1.03 | -5.04 | 1.417 | –", "-0.69 | -3.41 | 0.618 | (3.375)", "-0.36 | -1.77 | 0.158 | 2.523", "0.00 | 0.00 | 0.000 | 1.348", "0.25 | 1.23 | 0.069 | 0.754", "0.50 | 2.46 | 0.264 | 0.334", "0.75 | 3.69 | 0.556 | 0.083", "1.00 | 4.91 | 0.897 | 0.000", "1.32 | 6.51 | (1.188) | 0.142", "1.66 | 8.18 | – | 0.607", "2.00 | 9.85 | – | 1.411", "2.35 | 11.54 | – | 2.614"]}, "host_crystal": {"primitive_cell_Å": ["5.1136 0.0000 -0.0068", "0.0000 5.1816 0.0000", "-0.8647 0.0000 5.2237"], "supercell_matrix": [[-1, 2, -1], [1, 2, 1], [2, -1, -1]], "nearest_image_Å": 12.4, "means_over_directions_in_r²SCAN": {"optical_permittivity": 4.55, "static_permittivity": 17.6, "mean_longitudinal_optical_phonon_meV": 83}, "masses_of_one_band_and_valley_in_HSE06": {"electron": {"density_of_states": 1.6, "harmonic_mean": 1.3}, "hole": {"density_of_states": 3.1, "harmonic_mean": 2.7}}}, "notes_on_the_results": {"notes_with_values_in_HSE06_unless_they_name_another_method": ["In the search for starts Ba_Hf–Cu_i(+1) had another spin within 0.1 eV, so its spin is undecided.", "In r²SCAN the search's lowest Ba_Hf–Cu_i(+1) had a net spin of 0 μB, but that method's values here are at HSE06's spin.", "At the other charge's structure Ba_Hf–Cu_i(+1) has a lower electronic state than the one whose values are given: by 0.24 eV in r²SCAN (net spin 0 μB)."]}, "run_times": ["HSE06 relaxation and search for lower electronic states in our DFT code, 3 runs (145 atoms): 33 to 52 s each on one H100.", "HSE06 in our DFT code: both charges' relaxations, the points of both curves, and the searches for lower electronic states (145 atoms): 273 s on one H100.", "HSE06 relaxation of the perfect supercell, and band edges in the primitive cell, in our DFT code (144 atoms): 19 s on one H200.", "HSE06 electron–phonon couplings with the band edges in our DFT code (145 atoms): 211 s on one H100.", "DD-r²SCAN in our DFT code: both charges' relaxations, the points of both curves, and the searches for lower electronic states (145 atoms): 405 s on one H100.", "DD-r²SCAN relaxation of the perfect supercell, and band edges in the primitive cell, in our DFT code (144 atoms): 17 s on one H200.", "HISS in our DFT code: both charges' relaxations, the points of both curves, and the searches for lower electronic states (145 atoms): 357 s on one H100.", "HISS relaxation of the perfect supercell, and band edges in the primitive cell, in our DFT code (144 atoms): 49 s on one H200.", "r²SCAN in our DFT code: both charges' relaxations, the points of both curves, and the searches for lower electronic states (145 atoms): 2,060 s on 32 vCPUs (AMD EPYC 9755).", "r²SCAN relaxation of the perfect supercell, and band edges in the primitive cell, in our DFT code (144 atoms): 20 s on 32 vCPUs (AMD EPYC)."]}